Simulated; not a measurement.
{"formula": "Cu3Cr8SnS16", "space_group": "R3m", "property": "surface energy and work function", "of": {"face": "(0 0 0 1)", "terminations": ["half a plane of Cr, with Cu at 0.57 Å beneath it as cut", "half a plane of Cr, with Sn at 0.85 Å beneath it as cut"]}, "method": {"name": "r²SCAN on a slab", "program": "dft", "known_error": "In our r²SCAN tests on four faces of Fe and Ni, work functions were 0.25 to 1.0 eV too low, and Fe's mean surface energy matched measurement; other magnets' are untested."}, "notes": ["The slab was started in the crystal's magnetic order, and no other was tried at the face.", "The surface stress is rough: in our test on one face of a metal, it went from 0.8 to 1.9 N/m with the mesh and the thickness.", "The moments are sizes, for each element's outermost atoms, however deep those lie. Each is within a sphere whose radius is about 0.4 of its atom's shortest bond, so a change in that bond at the face changes the value by that alone.", "The cut leaves half of one plane on each side, and a face that ends in a whole plane can have very different values.", "The cut breaks 6.9 Cr–S (2.35 to 2.47 Å), 2.3 Cu–S (2.33 Å) and 2.3 Sn–S (2.41 Å) bonds per nm², for the two new faces together.", "The slab's two sides differ, so its energy and stress are their means, and any pair of numbers is in the order of the terminations.", "The slab is bare and stoichiometric. A learned potential (PET-OMat) chose its cut and starting positions, from which r²SCAN relaxed it, with its middle held. A reconstruction may have been missed, and no other thickness was tried.", "The values leave out spin–orbit coupling.", "The remaining notes are on the crystal's structure and ground state.", "Without a U, r²SCAN can turn an insulating sulfide or selenide with moments into a metal, as r²SCAN did GaV₄S₈ in our tests, though most such metals had no gap in HSE06 either.", "r²SCAN can give a metal moments that are too large, or that the real one lacks, and can choose the wrong order."], "caution": "The crystal's structure or ground state is in some doubt; see the notes after the results.", "structure": {"cell": {"a": 7.069, "c": 34.46}, "sites": [["Cu", "3a", 0, 0, 0], ["Cu", "3a", 0, 0, 0.1247], ["Cu", "3a", 0, 0, 0.5008], ["Cr", "3a", 0, 0, 0.3168], ["Cr", "3a", 0, 0, 0.8108], ["Cr", "9b", 0.1618, 0.8382, 0.8926], ["Cr", "9b", 0.1627, 0.8373, 0.3982], ["Sn", "3a", 0, 0, 0.6256], ["S", "3a", 0, 0, 0.1909], ["S", "3a", 0, 0, 0.4349], ["S", "3a", 0, 0, 0.6955], ["S", "3a", 0, 0, 0.9323], ["S", "9b", 0.1481, 0.8519, 0.2682], ["S", "9b", 0.1572, 0.8428, 0.7697], ["S", "9b", 0.1772, 0.8228, 0.0233], ["S", "9b", 0.1774, 0.8226, 0.5208]], "relaxed_in": "r²SCAN", "starting_structure": "a guess, made by putting other elements into another crystal's structure, and relaxing or resizing it with learned potentials", "slab": {"atoms": 56, "thickness_A": 11.5, "surface_cell": {"a": 7.07, "b": 12.24, "gamma": 90.0}}}, "values": {"mean_surface_energy_J_per_m2": 0.91, "work_function_eV": [4.96, 4.41], "mean_tensile_surface_stress_averaged_over_directions_N_per_m": 0.8, "outer_atoms_move_out_from_slab_middle_A": [{"Cr": -0.28}, {"Cr": -0.66}], "moment_within_spheres_of_topmost_atoms_μB": [{"Cr": 2.96}, {"Cr": 2.92}], "their_moment_within_spheres_in_the_crystal_μB": [{"Cr": 2.71}, {"Cr": 2.71}]}, "ground_state": {"method": "r²SCAN", "program": "dft", "energy_above_hull_meV_per_atom": 0, "magnetic_order": "ferromagnetic", "kind_of_order_is_decided_in_this_method": false}, "notes_on_the_results": {"notes": ["Another cut of this face gives 0.92 J/m², as the mean of its two sides.", "The remaining notes are on the crystal's structure and ground state.", "The magnetic order is undecided, since the lowest states are too close to rank with confidence."]}, "run_times": {"this_property": ["The learned potential PET-OMat, first guess at the structure, which DFT may not use (28 atoms): 8 s on 4 vCPUs (Intel Xeon).", "The learned potential PET-OMat, screening and relaxations of candidate slabs, 4 runs: from 79 s (at most 96 atoms, 1 face) to 6.5 min (at most 140 atoms, 5 faces) on 16 vCPUs (AMD EPYC), summing to 15 min.", "r²SCAN relaxation in a fixed cell, 6 runs (spin-polarised, cell with vacuum): from 44 s (28 atoms, 36 k-points, 4 steps) to 7.0 min (56 atoms, 18 k-points, 6 steps) on 16 vCPUs, summing to 28 min.", "r²SCAN single point, 11 runs (spin-polarised): from 37 s (28 atoms, 64 k-points, cell with vacuum) to 9.6 min (56 atoms, 240 k-points) on 16 vCPUs, summing to 61 min.", "Together these used 28 vCPU-hours.", "These runs were for 6 cuts of its faces together."]}}